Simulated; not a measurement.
{"material": "amorphous SiO₂/largely crystalline HfO₂ with an oxide layer of 75% Al and 25% Pb", "family": "dipole layers between amorphous silica and largely crystalline hafnia", "design": {"dopant": "Pb", "codopant": "Al", "share": 75}, "added_cations_1e14_per_cm2": {"Al": 5.44, "Pb": 1.81}, "method": "Learned potentials made this structure. NEP89 quenched the two films, and PET-MAD relaxed them, and then, with every mass set to 25 u, melted the middle of the stack at 5000 K, held it at 3200 K for 4.5 ps, cooled it to 1400 K in 9 ps and then to 100 K, and relaxed it. r²SCAN at 500 eV (PAW, Γ point, dipole correction) then relaxed it for up to 12 steps, towards 0.12 eV/Å. Atoms tagged 0 stayed where the potentials put them, and those tagged 2 moved as one body. The undoped stacks' and crystalline oxides' values were calculated beforehand in the DFT code, with the same PAW files. A threshold shift is the vacuum step of a blank, which is the same stack with a layer of HfO₂, less this stack's.", "check_against_measurements": "This method missed its check: for six elements, differences between mean shifts were 0.32 V off, where 0.25 was allowed and predicting no change gives 0.44. That supports a large change's direction, and not its size. The other quantities are unchecked. Measured with Al alone, in other stacks: +40 mV for each 10¹⁴/cm² (Suarez-Segovia et al., IEEE Electron Device Letters), and +0.12 V for 0.56 nm of its oxide (Zheng et al., IEEE Transactions on Electron Devices, 2022). No measured shift was compared for Pb.", "limits": "There is no silicon channel, gate metal or fixed charge, and the layer was put at the interface by hand. The potentials have no explicit long-range electrostatics. PET-MAD's energies favour large dipoles more than r²SCAN's do, so it probably exaggerates differences between layers. The slab's free faces can set its gap. The melt's height is fixed by an assumed volume for each oxide, which the added thickness mostly repeats.", "note": "This is one small glass. Its step scatters from glass to glass by 0.6 to 1.2 V, depending on the layer, so only the mean of many is a prediction. A state's shares are as the DFT code divides it among the atoms, and another division would give other shares.", "zero_of_the_shifts": "The blank only adds HfO₂ to HfO₂, which should shift nothing, yet its vacuum step lies 0.26 ± 0.05 V from that of the stack with no layer, for an unknown cause. So the zero of these shifts is unsure by about that much, and those from the blank were mostly more negative than the measured ones. This layer's mean shift is negative from the blank and positive from the stack with no layer, so the calculation doesn't show which way it moves a threshold.", "threshold_shift_of_all_cells_V": {"mean": -0.208, "standard_error": 0.081, "cells": 128, "mean_from_the_stack_with_no_layer": 0.057}, "r2SCAN": {"vacuum_step_hafnia_less_silica_eV": -0.507, "slab_gap_eV": 3.446, "highest_filled_state_shares": {"Si": 0.0, "O": 0.95, "Hf": 0.05, "Al": 0.0, "Pb": 0.0}, "lowest_empty_state_shares": {"Si": 0.03, "O": 0.41, "Hf": 0.03, "Al": 0.01, "Pb": 0.52}, "threshold_shift_V": -1.585, "largest_force_left_eV_per_angstrom": 0.102, "dopants": {"Al": {"effective_coordination_number": 4.06, "oxygen_bond_angstrom": 1.785, "share_of_its_oxygens_on_Si": 0.36, "share_of_its_oxygens_on_Hf": 0.59}, "Pb": {"effective_coordination_number": 4.25, "oxygen_bond_angstrom": 2.474, "share_of_its_oxygens_on_Si": 0.8, "share_of_its_oxygens_on_Hf": 0.3}}, "Si_O_Si_bridges": 42, "oxygens_on_one_Si": 12, "O_O_bonds": 0}, "structure_from_the_learned_potentials": {"cell_angstrom": [10.5, 10.5, 29.0], "elements": "Si O Si Si Si O O O O Si O O Si O O O O O Si O O Si O O Si Si O Si O Si O O O O Si O O Si O Si O O O Si Si O Si Si Si O Si O O O Si O O O O O O O O Si O O O O O Si O O O Hf Hf Hf Hf Hf Hf O Hf O Hf O O O O O Hf Hf O O O O Hf O O O Hf O O O O O Hf O O O O Hf Hf Hf Hf O O O O O O O O Hf O Hf O O O Hf O O O O Hf O O O O Hf O Hf O O Hf O Al O O O O O Pb Al Pb Al O Al O O O Al Al O O", "tags": "1111011000111011111000110010011000100100011110010011110001100100001101111212212111112121222112222111121212112122121122111121122111221122222212221111111111111111111", "positions_angstrom": [[9.644, 8.548, 11.884], [10.095, 10.05, 11.594], [5.978, 8.358, 11.825], [2.144, 7.016, 9.524], [8.864, 7.868, 6.471], [10.265, 2.003, 12.336], [1.301, 5.719, 10.098], [5.533, 2.681, 6.808], [7.373, 4.471, 6.168], [2.384, 2.802, 9.024], [9.437, 7.808, 15.531], [9.443, 4.316, 10.409], [6.82, 5.833, 13.567], [10.433, 10.126, 8.699], [3.626, 9.8, 9.931], [9.003, 1.306, 9.948], [9.297, 7.826, 10.47], [3.406, 1.864, 9.874], [7.958, 7.512, 9.564], [9.747, 3.645, 5.52], [7.304, 3.575, 8.613], [9.928, 2.061, 5.9], [6.381, 7.183, 12.804], [0.002, 7.503, 12.915], [4.35, 5.27, 8.928], [6.373, 3.944, 7.319], [2.052, 7.949, 10.884], [0.784, 9.171, 7.687], [3.167, 4.187, 8.809], [3.396, 3.526, 14.028], [0.833, 4.411, 12.341], [6.188, 0.344, 5.79], [8.029, 0.079, 7.635], [1.421, 7.861, 8.373], [0.531, 4.386, 10.705], [2.064, 2.247, 7.561], [4.922, 0.519, 8.142], [6.301, 0.875, 11.866], [10.311, 8.581, 6.55], [8.949, 4.845, 6.301], [3.718, 6.763, 9.008], [2.336, 4.4, 14.948], [8.469, 8.614, 13.033], [8.463, 4.612, 9.15], [4.436, 0.652, 9.619], [1.906, 10.106, 7.004], [2.13, 1.106, 6.427], [9.346, 1.006, 11.518], [5.07, 1.144, 6.642], [5.334, 5.141, 7.66], [3.209, 9.046, 11.279], [4.396, 8.022, 11.661], [5.965, 9.88, 12.458], [7.658, 5.935, 9.606], [7.746, 10.481, 6.029], [3.649, 1.097, 5.844], [9.071, 6.394, 5.796], [5.078, 4.773, 10.303], [7.869, 1.059, 12.195], [9.815, 1.931, 7.529], [0.899, 1.515, 5.429], [5.464, 2.148, 12.426], [9.45, 4.824, 7.858], [9.256, 0.728, 8.468], [8.181, 7.773, 7.956], [7.981, 8.925, 5.59], [5.923, 5.776, 14.912], [5.875, 0.806, 10.324], [8.751, 1.072, 5.312], [9.169, 7.471, 14.017], [6.769, 8.3, 10.375], [1.12, 3.074, 9.97], [1.477, 4.496, 18.367], [7.09, 9.196, 23.259], [5.333, 4.841, 16.518], [8.84, 6.612, 22.16], [5.337, 1.36, 22.157], [3.43, 5.196, 19.278], [5.338, 6.609, 22.161], [6.629, 5.828, 17.77], [7.287, 5.213, 19.574], [3.974, 0.294, 15.008], [0.038, 0.783, 15.999], [6.951, 3.281, 19.49], [1.836, 10.491, 23.628], [4.431, 3.628, 19.761], [0.093, 5.203, 21.68], [1.905, 6.357, 20.043], [0.089, 9.198, 23.259], [1.838, 6.61, 22.164], [0.085, 10.452, 21.675], [1.924, 1.172, 19.99], [9.126, 4.374, 18.657], [3.586, 10.448, 21.673], [0.089, 3.946, 23.261], [7.089, 2.473, 21.869], [1.836, 2.797, 23.685], [5.448, 6.311, 19.979], [8.934, 8.755, 17.272], [10.304, 1.838, 17.844], [8.796, 6.486, 20.067], [8.84, 8.047, 23.686], [5.07, 8.885, 19.396], [5.338, 10.488, 23.63], [6.887, 9.979, 19.501], [0.089, 7.729, 21.869], [0.213, 2.749, 15.174], [0.332, 9.801, 17.521], [8.836, 10.489, 23.634], [3.483, 10.191, 19.572], [8.84, 1.361, 22.159], [3.589, 9.196, 23.258], [0.159, 0.282, 19.477], [1.838, 8.05, 23.688], [8.747, 10.408, 16.178], [2.918, 9.109, 17.404], [7.09, 10.446, 21.674], [3.588, 7.722, 21.872], [3.725, 3.725, 17.352], [8.91, 9.527, 19.243], [4.162, 0.784, 17.91], [8.443, 2.445, 18.406], [0.088, 2.48, 21.866], [5.28, 2.353, 18.567], [0.144, 7.256, 18.024], [7.089, 7.723, 21.87], [8.835, 5.238, 23.631], [1.788, 3.388, 16.732], [8.996, 1.467, 20.045], [1.161, 10.426, 14.656], [5.338, 2.796, 23.684], [3.584, 5.196, 21.678], [0.07, 5.724, 19.35], [4.672, 3.248, 14.946], [7.086, 5.197, 21.676], [3.587, 2.473, 21.87], [5.336, 5.238, 23.633], [3.587, 3.945, 23.261], [8.84, 2.797, 23.687], [1.836, 1.362, 22.156], [2.426, 2.243, 13.556], [5.339, 8.048, 23.684], [7.088, 3.944, 23.259], [1.838, 5.24, 23.64], [5.576, 7.345, 18.454], [2.035, 1.447, 16.645], [4.197, 6.325, 17.715], [5.296, 0.929, 20.099], [7.002, 0.951, 18.181], [3.77, 4.366, 12.699], [2.169, 6.272, 13.004], [5.282, 3.927, 11.822], [6.055, 1.502, 15.041], [2.618, 0.429, 13.861], [6.423, 3.156, 16.931], [3.229, 0.128, 16.586], [1.654, 9.185, 19.668], [8.412, 6.05, 13.906], [7.007, 8.43, 17.956], [0.679, 2.922, 13.454], [1.428, 8.486, 18.074], [6.658, 4.545, 12.66], [2.789, 10.033, 12.42]]}, "structure_after_r2SCAN": {"cell_angstrom": [10.5, 10.5, 29.0], "elements": "Si O Si Si Si O O O O Si O O Si O O O O O Si O O Si O O Si Si O Si O Si O O O O Si O O Si O Si O O O Si Si O Si Si Si O Si O O O Si O O O O O O O O Si O O O O O Si O O O Hf Hf Hf Hf Hf Hf O Hf O Hf O O O O O Hf Hf O O O O Hf O O O Hf O O O O O Hf O O O O Hf Hf Hf Hf O O O O O O O O Hf O Hf O O O Hf O O O O Hf O O O O Hf O Hf O O Hf O Al O O O O O Pb Al Pb Al O Al O O O Al Al O O", "tags": "1111011000111011111000110010011000100100011110010011110001100100001101111212212111112121222112222111121212112122121122111121122111221122222212221111111111111111111", "positions_angstrom": [[9.55, 8.62, 11.937], [10.057, 10.098, 11.614], [5.936, 8.381, 11.678], [2.156, 7.038, 9.523], [8.864, 7.868, 6.471], [10.261, 2.083, 12.272], [1.278, 5.76, 10.043], [5.533, 2.681, 6.808], [7.373, 4.471, 6.168], [2.384, 2.802, 9.024], [9.428, 7.945, 15.569], [9.433, 4.346, 10.398], [6.809, 5.936, 13.467], [10.433, 10.126, 8.699], [3.809, 9.782, 10.003], [8.976, 1.312, 9.936], [9.139, 7.915, 10.532], [3.368, 1.827, 9.87], [7.881, 7.539, 9.544], [9.747, 3.645, 5.52], [7.304, 3.575, 8.613], [9.928, 2.061, 5.9], [6.58, 7.156, 12.442], [-0.08, 7.561, 12.929], [4.35, 5.27, 8.928], [6.373, 3.944, 7.319], [2.066, 8.0, 10.853], [0.784, 9.171, 7.687], [3.167, 4.187, 8.809], [3.361, 3.655, 13.987], [0.829, 4.504, 12.289], [6.188, 0.344, 5.79], [8.029, 0.079, 7.635], [1.421, 7.861, 8.373], [0.527, 4.436, 10.668], [2.064, 2.247, 7.561], [4.922, 0.519, 8.142], [6.301, 0.944, 11.841], [10.311, 8.581, 6.55], [8.949, 4.845, 6.301], [3.718, 6.763, 9.008], [2.292, 4.567, 14.865], [8.423, 8.75, 13.128], [8.451, 4.632, 9.145], [4.482, 0.69, 9.63], [1.906, 10.106, 7.004], [2.13, 1.106, 6.427], [9.329, 1.058, 11.514], [5.07, 1.144, 6.642], [5.334, 5.141, 7.66], [3.22, 9.069, 11.308], [4.353, 8.012, 11.79], [5.961, 9.904, 12.291], [7.638, 5.951, 9.593], [7.746, 10.481, 6.029], [3.649, 1.097, 5.844], [9.071, 6.394, 5.796], [5.096, 4.774, 10.289], [7.859, 1.125, 12.206], [9.815, 1.931, 7.529], [0.899, 1.515, 5.429], [5.444, 2.187, 12.446], [9.45, 4.824, 7.858], [9.256, 0.728, 8.468], [8.181, 7.773, 7.956], [7.981, 8.925, 5.59], [5.756, 6.083, 14.691], [5.916, 1.007, 10.285], [8.751, 1.072, 5.312], [9.12, 7.58, 14.075], [6.606, 8.355, 10.168], [1.115, 3.111, 9.952], [1.509, 4.848, 18.337], [7.135, 9.704, 23.085], [5.296, 5.215, 16.392], [8.885, 7.12, 21.986], [5.382, 1.868, 21.984], [3.447, 5.611, 19.139], [5.383, 7.117, 21.988], [6.62, 6.237, 17.586], [7.3, 5.654, 19.404], [3.99, 0.456, 14.889], [0.069, 1.041, 15.888], [7.034, 3.712, 19.314], [1.882, 10.999, 23.455], [4.595, 4.136, 19.614], [0.138, 5.711, 21.507], [1.957, 6.874, 19.849], [0.134, 9.706, 23.086], [1.883, 7.118, 21.991], [0.13, 10.96, 21.502], [1.97, 1.669, 19.784], [9.166, 4.827, 18.484], [3.631, 10.955, 21.5], [0.134, 4.454, 23.088], [7.134, 2.981, 21.696], [1.881, 3.304, 23.512], [5.498, 6.787, 19.822], [9.0, 9.053, 17.249], [10.41, 2.322, 17.641], [8.819, 6.931, 19.89], [8.885, 8.555, 23.513], [5.113, 9.333, 19.258], [5.383, 10.996, 23.457], [6.928, 10.423, 19.355], [0.134, 8.237, 21.696], [0.165, 2.972, 15.053], [0.392, 10.18, 17.48], [8.881, 10.997, 23.461], [3.536, 10.636, 19.431], [8.885, 1.869, 21.986], [3.634, 9.704, 23.084], [0.218, 0.732, 19.359], [1.883, 8.558, 23.514], [8.804, 10.654, 16.073], [2.965, 9.475, 17.395], [7.135, 10.954, 21.5], [3.633, 8.23, 21.699], [3.704, 4.096, 17.253], [8.936, 9.958, 19.156], [4.259, 1.179, 17.728], [8.5, 2.904, 18.226], [0.133, 2.988, 21.693], [5.33, 2.787, 18.414], [0.177, 7.676, 17.964], [7.134, 8.231, 21.697], [8.88, 5.746, 23.458], [1.717, 3.627, 16.73], [9.076, 1.95, 19.863], [1.152, 10.607, 14.574], [5.384, 3.304, 23.51], [3.63, 5.703, 21.504], [0.105, 6.116, 19.261], [4.637, 3.422, 14.902], [7.131, 5.705, 21.502], [3.632, 2.981, 21.697], [5.381, 5.746, 23.46], [3.632, 4.453, 23.088], [8.885, 3.305, 23.514], [1.881, 1.87, 21.982], [2.411, 2.377, 13.477], [5.384, 8.556, 23.511], [7.134, 4.452, 23.086], [1.883, 5.747, 23.467], [5.582, 7.778, 18.3], [2.092, 1.726, 16.489], [4.197, 6.734, 17.571], [5.338, 1.387, 19.934], [7.067, 1.385, 18.016], [3.756, 4.482, 12.651], [2.144, 6.357, 13.065], [5.281, 3.975, 11.835], [6.079, 1.732, 15.018], [2.616, 0.57, 13.779], [6.45, 3.584, 16.78], [3.295, 0.431, 16.486], [1.705, 9.659, 19.638], [8.343, 6.164, 13.991], [7.044, 8.828, 17.849], [0.664, 3.036, 13.366], [1.483, 8.858, 18.1], [6.666, 4.551, 12.704], [2.748, 10.101, 12.38]]}, "run_times": ["melt and quench of 2 cells with the learned potential PET-MAD, 64 runs (163 atoms): 2,264 to 5,360 s each on 4 vCPUs (AMD EPYC, Intel Xeon).", "r²SCAN relaxation, 128 runs (163 atoms): 98 to 851 s each on 16 vCPUs (AMD EPYC, Intel Xeon).", "HSE06 single point, 4 runs (163 atoms): 408 to 839 s each on 16 vCPUs (AMD EPYC, Intel Xeon)."]}